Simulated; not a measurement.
{"formula": "SrCo3Ge2", "space_group": "P6_3/mmc", "property": "altermagnetism and spin splitting", "method": {"name": "r²SCAN", "program": "dft", "known_error": "Its classing of a given order agreed with a second analysis for all 137 antiferromagnets in our tests, and r²SCAN overstated the largest splitting by 40% in the one metal that we set against photoemission (Yang et al., arXiv:2405.12575)."}, "notes": ["The remaining notes are on the crystal's structure and ground state.", "r²SCAN puts the magnetic metals Cr, Fe and Co too low in energy beside many of their compounds, so one that has been made can seem unstable, most of all where that element is among its competing phases.", "r²SCAN can give a metal moments that are too large, or that the real one lacks, and can choose the wrong order."], "structure": {"cell": {"a": 4.017, "c": 14.609}, "sites": [["Sr", "2b", 0, 0, 0.25], ["Co", "2a", 0, 0, 0], ["Co", "4f", "1/3", "2/3", 0.056], ["Ge", "4f", "1/3", "2/3", 0.605]], "relaxed_in": "r²SCAN", "starting_structure": "a calculated one from the Alexandria database"}, "values": {"is_altermagnet": true, "largest_spin_moment_within_a_sphere_μB": 2.09, "wave_type": "g", "mean_splitting_in_the_top_1_eV_of_filled_states_eV": 0.017, "mean_splitting_in_the_bottom_1_eV_of_empty_states_eV": 0.019, "largest_splitting_in_those_filled_states_eV": 0.219, "largest_spin_polarisation_of_a_current_percent": 0, "is_clearly_below_other_sorts_of_order": false, "best_other_order_less_best_altermagnet_meV_per_magnetic_atom": 3.9}, "ground_state": {"method": "r²SCAN", "program": "dft", "energy_above_hull_meV_per_atom": 42, "magnetic_order": "antiferromagnetic"}, "notes_on_the_results": {"notes": ["In the calculated order, spins are parallel out to 4.92 Å, and opposed in all of the Co2–Co2 pairs at 5.67 Å and in none of the Co1–Co2 pairs at 6.19 Å. An element's sites are numbered as they come in the structure. The real crystal's pattern can be another.", "It is an altermagnet, of g-wave type. No translation or inversion takes one spin's atoms to the other's, but a sixfold screw rotation does. So the two spins' bands are split, with a sign that changes across four surfaces through Γ. Of the orders that were searched, the best that isn't an altermagnet lies 5 meV per Co higher. An order that alternates from cell to cell is no altermagnet. For each of the 3 distinct ways to double the cell, the one that is most like this order was also run, with no atom moved from this order's own relaxed structure. The lowest of those, which alternates across the (001) planes, lies within 4 meV per Co of it, which is too close to rank. The energy that is given for the best other order counts the lowest of the doubled cells too.", "The splittings leave out spin–orbit coupling, and are between each band and the same band of the other spin at its k-point. A mean splitting is over a mesh of 1,009 k-points that is skewed to keep off the planes where symmetry allows no splitting. The largest splitting found in the top 1 eV of the filled states is 0.22 eV, between −0.31 and −0.09 eV from the Fermi level, at a point near k = (0.44, 0, 0.3). Bands are paired in order of energy, which understates a splitting where they cross. By its symmetry, a current is unpolarised in every direction. Here k is in the reciprocal axes of the conventional cell."]}, "run_times": {"this_property": ["r²SCAN single point with band energies (12 atoms, 576 k-points, bands at 504 k-points, spin-polarised): 83 s on 16 vCPUs (Intel Xeon).", "r²SCAN single point, 4 runs (spin-polarised): from 9 s (12 atoms, 400 k-points) to 82 s (24 atoms, 200 k-points) on 16 vCPUs, summing to 3.9 min.", "Together these used 85 vCPU-minutes."]}}